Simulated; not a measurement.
{"series": "dissociative adsorption, as the crystal changes (reaction: SiHCl₃(g) → SiHCl₂* + Cl*; face: (001)-2×1; cover of the other sites: H; strain: that of growth on Si; at the two atoms of one dimer (bare Si and bare Ge))", "what_changes": "the crystal", "about": "These values are gathered from the members' own records, and the series may have further members that aren't given here. A pair of members is compared in the methods that have both. The methods disagree on it if two put it in opposite orders, each by more than any stated margin, and it's otherwise too close to tell if one is within that margin. Signs are counted likewise. A percentage is null where the mean size is within the margin. Agreement between methods doesn't show that they're right.", "quantities": [{"quantity": "the barrier from the lowest earlier minimum on the surface to the saddle, in eV", "methods_and_checks": [{"for": ["Si", "Si₀.₇₅Ge₀.₂₅"], "about": "Plane-wave PAW DFT on slabs in the DFT code, with no zero-point terms. A learned potential proposed the structures, r²SCAN+rVV10 converged them, and any other method is a single point on those. This sort of step missed our check against measurements. Against 3 measured activation energies of hydrides' and HCl's sticking on Si(001) and Ge(001), with zero-point terms added and the lowest of our mechanisms for each, r²SCAN+rVV10 was off by 0.33 eV on average (98% of their mean size), and too low in each. On the same structures the error was 0.26 eV (77%) in HSE06-D3(BJ), 0.21 eV (62%) in rev-vdW-DF2, 0.19 eV (57%) in RPBE. An apparent activation energy of sticking is only a rough measure of the saddle's energy from the gas. RPBE has no dispersion term, so can put a state that dispersion binds, as it does a large adsorbed molecule, far too high. The methods' agreement is therefore also counted without it."}, {"for": ["Si₀.₅Ge₀.₅"], "about": "Plane-wave PAW DFT on slabs in the DFT code, with no zero-point terms. A learned potential proposed the structures, r²SCAN+rVV10 converged them, and any other method is a single point on those. This sort of step missed our check against measurements. Against 3 measured activation energies of hydrides' and HCl's sticking on Si(001) and Ge(001), with zero-point terms added and the lowest of our mechanisms for each, r²SCAN+rVV10 was off by 0.33 eV on average (98% of their mean size), and too low in each. On the same structures the error was 0.26 eV (77%) in HSE06-D3(BJ), 0.21 eV (62%) in rev-vdW-DF2, 0.19 eV (57%) in RPBE. An apparent activation energy of sticking is only a rough measure of the saddle's energy from the gas. RPBE has no dispersion term, so can put a state that dispersion binds, as it does a large adsorbed molecule, far too high. The methods' agreement is therefore also counted without it. A value “on a cluster” is a hybrid's on the slab, corrected to the named method on a cluster that is cut from it, and so isn't independent of that hybrid's."}], "members": [{"member": "Si", "r²SCAN+rVV10": 0.23, "HSE06-D3(BJ)": 0.21, "rev-vdW-DF2": 0.27, "RPBE": 0.35, "ωB97M-V": 0.28}, {"member": "Si₀.₅Ge₀.₅", "note": "Its own record lists a doubt.", "r²SCAN+rVV10": 0.28, "HSE06-D3(BJ)": 0.33, "rev-vdW-DF2": 0.36, "RPBE": 0.22, "ωB97M-V on a cluster": 0.4}, {"member": "Si₀.₇₅Ge₀.₂₅", "r²SCAN+rVV10": 0.24, "HSE06-D3(BJ)": 0.23, "rev-vdW-DF2": 0.29, "RPBE": 0.4, "ωB97M-V": 0.29}], "agreement": {"margin": 0.03, "all methods but RPBE and ωB97M-V on a cluster": {"on_each_member's_sign": {"agree": 3, "disagree": 0}, "on_each_pair's_order": {"agree": 2, "disagree": 0, "too_close_to_tell": 1}}, "all methods": {"on_each_member's_sign": {"agree": 3, "disagree": 0}, "on_each_pair's_order": {"agree": 0, "disagree": 2, "too_close_to_tell": 1}}, "HSE06-D3(BJ) against r²SCAN+rVV10": {"on_each_member's_sign": {"agree": 3, "disagree": 0}, "on_each_pair's_order": {"agree": 2, "disagree": 0, "too_close_to_tell": 1}, "mean_difference": 0.00667, "mean_absolute_difference_as_percent_of_the_mean_size": 10.7, "mean_absolute_difference_in_changes_between_members_as_percent_of_their_mean_size": 140.0}, "rev-vdW-DF2 against r²SCAN+rVV10": {"on_each_member's_sign": {"agree": 3, "disagree": 0}, "on_each_pair's_order": {"agree": 2, "disagree": 0, "too_close_to_tell": 1}, "mean_difference": 0.0567, "mean_absolute_difference_as_percent_of_the_mean_size": 22.7, "mean_absolute_difference_in_changes_between_members_as_percent_of_their_mean_size": 80.0}, "ωB97M-V against r²SCAN+rVV10": {"on_each_member's_sign": {"agree": 2, "disagree": 0}, "on_each_pair's_order": {"agree": 0, "disagree": 0, "too_close_to_tell": 1}, "mean_difference": 0.05, "mean_absolute_difference_as_percent_of_the_mean_size": 21.3, "mean_absolute_difference_in_changes_between_members_as_percent_of_their_mean_size": null}, "RPBE against r²SCAN+rVV10": {"on_each_member's_sign": {"agree": 3, "disagree": 0}, "on_each_pair's_order": {"agree": 0, "disagree": 2, "too_close_to_tell": 1}, "mean_difference": 0.0733, "mean_absolute_difference_as_percent_of_the_mean_size": 45.3, "mean_absolute_difference_in_changes_between_members_as_percent_of_their_mean_size": 440.0}}}, {"quantity": "the largest rise on the whole way from the reactants to the products, any desorption included, in eV", "methods_and_checks": [{"for": ["Si", "Si₀.₇₅Ge₀.₂₅"], "about": "Plane-wave PAW DFT on slabs in the DFT code, with no zero-point terms. A learned potential proposed the structures, r²SCAN+rVV10 converged them, and any other method is a single point on those. This sort of step missed our check against measurements. Against 3 measured activation energies of hydrides' and HCl's sticking on Si(001) and Ge(001), with zero-point terms added and the lowest of our mechanisms for each, r²SCAN+rVV10 was off by 0.33 eV on average (98% of their mean size), and too low in each. On the same structures the error was 0.26 eV (77%) in HSE06-D3(BJ), 0.21 eV (62%) in rev-vdW-DF2, 0.19 eV (57%) in RPBE. An apparent activation energy of sticking is only a rough measure of the saddle's energy from the gas. RPBE has no dispersion term, so can put a state that dispersion binds, as it does a large adsorbed molecule, far too high. The methods' agreement is therefore also counted without it."}, {"for": ["Si₀.₅Ge₀.₅"], "about": "Plane-wave PAW DFT on slabs in the DFT code, with no zero-point terms. A learned potential proposed the structures, r²SCAN+rVV10 converged them, and any other method is a single point on those. This sort of step missed our check against measurements. Against 3 measured activation energies of hydrides' and HCl's sticking on Si(001) and Ge(001), with zero-point terms added and the lowest of our mechanisms for each, r²SCAN+rVV10 was off by 0.33 eV on average (98% of their mean size), and too low in each. On the same structures the error was 0.26 eV (77%) in HSE06-D3(BJ), 0.21 eV (62%) in rev-vdW-DF2, 0.19 eV (57%) in RPBE. An apparent activation energy of sticking is only a rough measure of the saddle's energy from the gas. RPBE has no dispersion term, so can put a state that dispersion binds, as it does a large adsorbed molecule, far too high. The methods' agreement is therefore also counted without it. A value “on a cluster” is a hybrid's on the slab, corrected to the named method on a cluster that is cut from it, and so isn't independent of that hybrid's."}], "members": [{"member": "Si", "r²SCAN+rVV10": 0.23, "HSE06-D3(BJ)": 0.21, "rev-vdW-DF2": 0.27, "RPBE": 0.51, "ωB97M-V": 0.28}, {"member": "Si₀.₅Ge₀.₅", "note": "Its own record lists a doubt.", "r²SCAN+rVV10": 0.28, "HSE06-D3(BJ)": 0.33, "rev-vdW-DF2": 0.36, "RPBE": 0.59, "ωB97M-V on a cluster": 0.4}, {"member": "Si₀.₇₅Ge₀.₂₅", "r²SCAN+rVV10": 0.24, "HSE06-D3(BJ)": 0.23, "rev-vdW-DF2": 0.29, "RPBE": 0.55, "ωB97M-V": 0.29}], "agreement": {"margin": 0.03, "all methods but RPBE and ωB97M-V on a cluster": {"on_each_member's_sign": {"agree": 3, "disagree": 0}, "on_each_pair's_order": {"agree": 2, "disagree": 0, "too_close_to_tell": 1}}, "all methods": {"on_each_member's_sign": {"agree": 3, "disagree": 0}, "on_each_pair's_order": {"agree": 2, "disagree": 0, "too_close_to_tell": 1}}, "HSE06-D3(BJ) against r²SCAN+rVV10": {"on_each_member's_sign": {"agree": 3, "disagree": 0}, "on_each_pair's_order": {"agree": 2, "disagree": 0, "too_close_to_tell": 1}, "mean_difference": 0.00667, "mean_absolute_difference_as_percent_of_the_mean_size": 10.7, "mean_absolute_difference_in_changes_between_members_as_percent_of_their_mean_size": 140.0}, "rev-vdW-DF2 against r²SCAN+rVV10": {"on_each_member's_sign": {"agree": 3, "disagree": 0}, "on_each_pair's_order": {"agree": 2, "disagree": 0, "too_close_to_tell": 1}, "mean_difference": 0.0567, "mean_absolute_difference_as_percent_of_the_mean_size": 22.7, "mean_absolute_difference_in_changes_between_members_as_percent_of_their_mean_size": 80.0}, "ωB97M-V against r²SCAN+rVV10": {"on_each_member's_sign": {"agree": 2, "disagree": 0}, "on_each_pair's_order": {"agree": 0, "disagree": 0, "too_close_to_tell": 1}, "mean_difference": 0.05, "mean_absolute_difference_as_percent_of_the_mean_size": 21.3, "mean_absolute_difference_in_changes_between_members_as_percent_of_their_mean_size": null}, "RPBE against r²SCAN+rVV10": {"on_each_member's_sign": {"agree": 3, "disagree": 0}, "on_each_pair's_order": {"agree": 2, "disagree": 0, "too_close_to_tell": 1}, "mean_difference": 0.3, "mean_absolute_difference_as_percent_of_the_mean_size": 120.0, "mean_absolute_difference_in_changes_between_members_as_percent_of_their_mean_size": 60.0}}}, {"quantity": "the saddle's energy from the gas, in eV", "methods_and_checks": [{"for": ["Si", "Si₀.₇₅Ge₀.₂₅"], "about": "Plane-wave PAW DFT on slabs in the DFT code, with no zero-point terms. A learned potential proposed the structures, r²SCAN+rVV10 converged them, and any other method is a single point on those. This sort of step missed our check against measurements. Against 3 measured activation energies of hydrides' and HCl's sticking on Si(001) and Ge(001), with zero-point terms added and the lowest of our mechanisms for each, r²SCAN+rVV10 was off by 0.33 eV on average (98% of their mean size), and too low in each. On the same structures the error was 0.26 eV (77%) in HSE06-D3(BJ), 0.21 eV (62%) in rev-vdW-DF2, 0.19 eV (57%) in RPBE. An apparent activation energy of sticking is only a rough measure of the saddle's energy from the gas. RPBE has no dispersion term, so can put a state that dispersion binds, as it does a large adsorbed molecule, far too high. The methods' agreement is therefore also counted without it."}, {"for": ["Si₀.₅Ge₀.₅"], "about": "Plane-wave PAW DFT on slabs in the DFT code, with no zero-point terms. A learned potential proposed the structures, r²SCAN+rVV10 converged them, and any other method is a single point on those. This sort of step missed our check against measurements. Against 3 measured activation energies of hydrides' and HCl's sticking on Si(001) and Ge(001), with zero-point terms added and the lowest of our mechanisms for each, r²SCAN+rVV10 was off by 0.33 eV on average (98% of their mean size), and too low in each. On the same structures the error was 0.26 eV (77%) in HSE06-D3(BJ), 0.21 eV (62%) in rev-vdW-DF2, 0.19 eV (57%) in RPBE. An apparent activation energy of sticking is only a rough measure of the saddle's energy from the gas. RPBE has no dispersion term, so can put a state that dispersion binds, as it does a large adsorbed molecule, far too high. The methods' agreement is therefore also counted without it. A value “on a cluster” is a hybrid's on the slab, corrected to the named method on a cluster that is cut from it, and so isn't independent of that hybrid's."}], "members": [{"member": "Si", "r²SCAN+rVV10": -0.17, "HSE06-D3(BJ)": -0.33, "rev-vdW-DF2": -0.12, "RPBE": 0.51, "ωB97M-V": -0.25}, {"member": "Si₀.₅Ge₀.₅", "note": "Its own record lists a doubt.", "r²SCAN+rVV10": -0.14, "HSE06-D3(BJ)": -0.3, "rev-vdW-DF2": -0.05, "RPBE": 0.59, "ωB97M-V on a cluster": -0.2}, {"member": "Si₀.₇₅Ge₀.₂₅", "r²SCAN+rVV10": -0.14, "HSE06-D3(BJ)": -0.31, "rev-vdW-DF2": -0.08, "RPBE": 0.55, "ωB97M-V": -0.22}], "agreement": {"margin": 0.03, "all methods but RPBE and ωB97M-V on a cluster": {"on_each_member's_sign": {"agree": 3, "disagree": 0}, "on_each_pair's_order": {"agree": 0, "disagree": 0, "too_close_to_tell": 3}}, "all methods": {"on_each_member's_sign": {"agree": 0, "disagree": 3}, "on_each_pair's_order": {"agree": 0, "disagree": 0, "too_close_to_tell": 3}}, "HSE06-D3(BJ) against r²SCAN+rVV10": {"on_each_member's_sign": {"agree": 3, "disagree": 0}, "on_each_pair's_order": {"agree": 0, "disagree": 0, "too_close_to_tell": 3}, "mean_difference": -0.163, "mean_absolute_difference_as_percent_of_the_mean_size": 108.9, "mean_absolute_difference_in_changes_between_members_as_percent_of_their_mean_size": null}, "rev-vdW-DF2 against r²SCAN+rVV10": {"on_each_member's_sign": {"agree": 3, "disagree": 0}, "on_each_pair's_order": {"agree": 0, "disagree": 0, "too_close_to_tell": 3}, "mean_difference": 0.0667, "mean_absolute_difference_as_percent_of_the_mean_size": 44.4, "mean_absolute_difference_in_changes_between_members_as_percent_of_their_mean_size": null}, "ωB97M-V against r²SCAN+rVV10": {"on_each_member's_sign": {"agree": 2, "disagree": 0}, "on_each_pair's_order": {"agree": 0, "disagree": 0, "too_close_to_tell": 1}, "mean_difference": -0.08, "mean_absolute_difference_as_percent_of_the_mean_size": 51.6, "mean_absolute_difference_in_changes_between_members_as_percent_of_their_mean_size": null}, "RPBE against r²SCAN+rVV10": {"on_each_member's_sign": {"agree": 0, "disagree": 3}, "on_each_pair's_order": {"agree": 0, "disagree": 0, "too_close_to_tell": 3}, "mean_difference": 0.7, "mean_absolute_difference_as_percent_of_the_mean_size": 466.7, "mean_absolute_difference_in_changes_between_members_as_percent_of_their_mean_size": null}}}, {"quantity": "the adsorption energy, in eV", "methods_and_checks": [{"for": ["Si", "Si₀.₇₅Ge₀.₂₅"], "about": "Plane-wave PAW DFT on slabs in the DFT code, with no zero-point terms. A learned potential proposed the structures, r²SCAN+rVV10 converged them, and any other method is a single point on those. This sort of step missed our check against measurements. Against 3 measured activation energies of hydrides' and HCl's sticking on Si(001) and Ge(001), with zero-point terms added and the lowest of our mechanisms for each, r²SCAN+rVV10 was off by 0.33 eV on average (98% of their mean size), and too low in each. On the same structures the error was 0.26 eV (77%) in HSE06-D3(BJ), 0.21 eV (62%) in rev-vdW-DF2, 0.19 eV (57%) in RPBE. An apparent activation energy of sticking is only a rough measure of the saddle's energy from the gas. RPBE has no dispersion term, so can put a state that dispersion binds, as it does a large adsorbed molecule, far too high. The methods' agreement is therefore also counted without it."}, {"for": ["Si₀.₅Ge₀.₅"], "about": "Plane-wave PAW DFT on slabs in the DFT code, with no zero-point terms. A learned potential proposed the structures, r²SCAN+rVV10 converged them, and any other method is a single point on those. This sort of step missed our check against measurements. Against 3 measured activation energies of hydrides' and HCl's sticking on Si(001) and Ge(001), with zero-point terms added and the lowest of our mechanisms for each, r²SCAN+rVV10 was off by 0.33 eV on average (98% of their mean size), and too low in each. On the same structures the error was 0.26 eV (77%) in HSE06-D3(BJ), 0.21 eV (62%) in rev-vdW-DF2, 0.19 eV (57%) in RPBE. An apparent activation energy of sticking is only a rough measure of the saddle's energy from the gas. RPBE has no dispersion term, so can put a state that dispersion binds, as it does a large adsorbed molecule, far too high. The methods' agreement is therefore also counted without it. A value “on a cluster” is a hybrid's on the slab, corrected to the named method on a cluster that is cut from it, and so isn't independent of that hybrid's."}], "members": [{"member": "Si", "r²SCAN+rVV10": -0.39, "HSE06-D3(BJ)": -0.54, "rev-vdW-DF2": -0.39, "RPBE": 0.16, "ωB97M-V": -0.52}, {"member": "Si₀.₅Ge₀.₅", "note": "Its own record lists a doubt.", "r²SCAN+rVV10": -0.42, "HSE06-D3(BJ)": -0.64, "rev-vdW-DF2": -0.41, "RPBE": 0.38, "ωB97M-V on a cluster": -0.6}, {"member": "Si₀.₇₅Ge₀.₂₅", "r²SCAN+rVV10": -0.38, "HSE06-D3(BJ)": -0.54, "rev-vdW-DF2": -0.38, "RPBE": 0.16, "ωB97M-V": -0.51}], "agreement": {"margin": 0.03, "all methods but RPBE and ωB97M-V on a cluster": {"on_each_member's_sign": {"agree": 3, "disagree": 0}, "on_each_pair's_order": {"agree": 0, "disagree": 0, "too_close_to_tell": 3}}, "all methods": {"on_each_member's_sign": {"agree": 0, "disagree": 3}, "on_each_pair's_order": {"agree": 0, "disagree": 2, "too_close_to_tell": 1}}, "HSE06-D3(BJ) against r²SCAN+rVV10": {"on_each_member's_sign": {"agree": 3, "disagree": 0}, "on_each_pair's_order": {"agree": 1, "disagree": 0, "too_close_to_tell": 2}, "mean_difference": -0.177, "mean_absolute_difference_as_percent_of_the_mean_size": 44.5, "mean_absolute_difference_in_changes_between_members_as_percent_of_their_mean_size": null}, "rev-vdW-DF2 against r²SCAN+rVV10": {"on_each_member's_sign": {"agree": 3, "disagree": 0}, "on_each_pair's_order": {"agree": 0, "disagree": 0, "too_close_to_tell": 3}, "mean_difference": 0.00333, "mean_absolute_difference_as_percent_of_the_mean_size": 0.8, "mean_absolute_difference_in_changes_between_members_as_percent_of_their_mean_size": null}, "ωB97M-V against r²SCAN+rVV10": {"on_each_member's_sign": {"agree": 2, "disagree": 0}, "on_each_pair's_order": {"agree": 0, "disagree": 0, "too_close_to_tell": 1}, "mean_difference": -0.13, "mean_absolute_difference_as_percent_of_the_mean_size": 33.8, "mean_absolute_difference_in_changes_between_members_as_percent_of_their_mean_size": null}, "RPBE against r²SCAN+rVV10": {"on_each_member's_sign": {"agree": 0, "disagree": 3}, "on_each_pair's_order": {"agree": 0, "disagree": 1, "too_close_to_tell": 2}, "mean_difference": 0.63, "mean_absolute_difference_as_percent_of_the_mean_size": 158.8, "mean_absolute_difference_in_changes_between_members_as_percent_of_their_mean_size": null}}}, {"quantity": "the reaction energy, in eV", "methods_and_checks": [{"for": ["Si", "Si₀.₇₅Ge₀.₂₅"], "about": "Plane-wave PAW DFT on slabs in the DFT code, with no zero-point terms. A learned potential proposed the structures, r²SCAN+rVV10 converged them, and any other method is a single point on those. This sort of step missed our check against measurements. Against 3 measured activation energies of hydrides' and HCl's sticking on Si(001) and Ge(001), with zero-point terms added and the lowest of our mechanisms for each, r²SCAN+rVV10 was off by 0.33 eV on average (98% of their mean size), and too low in each. On the same structures the error was 0.26 eV (77%) in HSE06-D3(BJ), 0.21 eV (62%) in rev-vdW-DF2, 0.19 eV (57%) in RPBE. An apparent activation energy of sticking is only a rough measure of the saddle's energy from the gas. RPBE has no dispersion term, so can put a state that dispersion binds, as it does a large adsorbed molecule, far too high. The methods' agreement is therefore also counted without it."}, {"for": ["Si₀.₅Ge₀.₅"], "about": "Plane-wave PAW DFT on slabs in the DFT code, with no zero-point terms. A learned potential proposed the structures, r²SCAN+rVV10 converged them, and any other method is a single point on those. This sort of step missed our check against measurements. Against 3 measured activation energies of hydrides' and HCl's sticking on Si(001) and Ge(001), with zero-point terms added and the lowest of our mechanisms for each, r²SCAN+rVV10 was off by 0.33 eV on average (98% of their mean size), and too low in each. On the same structures the error was 0.26 eV (77%) in HSE06-D3(BJ), 0.21 eV (62%) in rev-vdW-DF2, 0.19 eV (57%) in RPBE. An apparent activation energy of sticking is only a rough measure of the saddle's energy from the gas. RPBE has no dispersion term, so can put a state that dispersion binds, as it does a large adsorbed molecule, far too high. The methods' agreement is therefore also counted without it. A value “on a cluster” is a hybrid's on the slab, corrected to the named method on a cluster that is cut from it, and so isn't independent of that hybrid's."}], "members": [{"member": "Si", "r²SCAN+rVV10": -2.25, "HSE06-D3(BJ)": -2.48, "rev-vdW-DF2": -2.04, "RPBE": -1.19, "ωB97M-V": -2.44}, {"member": "Si₀.₅Ge₀.₅", "note": "Its own record lists a doubt.", "r²SCAN+rVV10": -2.15, "HSE06-D3(BJ)": -2.37, "rev-vdW-DF2": -1.86, "RPBE": -1.15, "ωB97M-V on a cluster": -2.29}, {"member": "Si₀.₇₅Ge₀.₂₅", "note": "In RPBE another of its products lies lower.", "r²SCAN+rVV10": -2.22, "HSE06-D3(BJ)": -2.45, "rev-vdW-DF2": -1.98, "RPBE": -1.14, "ωB97M-V": -2.41}], "agreement": {"margin": 0.03, "all methods but RPBE and ωB97M-V on a cluster": {"on_each_member's_sign": {"agree": 3, "disagree": 0}, "on_each_pair's_order": {"agree": 2, "disagree": 0, "too_close_to_tell": 1}}, "all methods": {"on_each_member's_sign": {"agree": 3, "disagree": 0}, "on_each_pair's_order": {"agree": 1, "disagree": 0, "too_close_to_tell": 2}}, "HSE06-D3(BJ) against r²SCAN+rVV10": {"on_each_member's_sign": {"agree": 3, "disagree": 0}, "on_each_pair's_order": {"agree": 2, "disagree": 0, "too_close_to_tell": 1}, "mean_difference": -0.227, "mean_absolute_difference_as_percent_of_the_mean_size": 10.3, "mean_absolute_difference_in_changes_between_members_as_percent_of_their_mean_size": 10.0}, "rev-vdW-DF2 against r²SCAN+rVV10": {"on_each_member's_sign": {"agree": 3, "disagree": 0}, "on_each_pair's_order": {"agree": 2, "disagree": 0, "too_close_to_tell": 1}, "mean_difference": 0.247, "mean_absolute_difference_as_percent_of_the_mean_size": 11.2, "mean_absolute_difference_in_changes_between_members_as_percent_of_their_mean_size": 80.0}, "ωB97M-V against r²SCAN+rVV10": {"on_each_member's_sign": {"agree": 2, "disagree": 0}, "on_each_pair's_order": {"agree": 0, "disagree": 0, "too_close_to_tell": 1}, "mean_difference": -0.19, "mean_absolute_difference_as_percent_of_the_mean_size": 8.5, "mean_absolute_difference_in_changes_between_members_as_percent_of_their_mean_size": null}, "RPBE against r²SCAN+rVV10": {"on_each_member's_sign": {"agree": 3, "disagree": 0}, "on_each_pair's_order": {"agree": 1, "disagree": 0, "too_close_to_tell": 2}, "mean_difference": 1.05, "mean_absolute_difference_as_percent_of_the_mean_size": 47.4, "mean_absolute_difference_in_changes_between_members_as_percent_of_their_mean_size": 80.0}}}]}